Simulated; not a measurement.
{"series": "The residual resistivity of NiAl (CsCl type) with Ag on sites of Al", "what_changes": "their number", "about": "These values are gathered from the members' own records, and the series may have further members that aren't given here. A pair of members is compared in the methods that have both. The methods disagree on it if two put it in opposite orders, each by more than any stated margin, and it's otherwise too close to tell if one is within that margin. Signs are counted likewise. A percentage is null where the mean size is within the margin. Agreement between methods doesn't show that they're right.", "quantities": [{"quantity": "the residual resistivity, in µΩ·cm", "methods_and_checks": ["The Kubo–Greenwood formula on plane-wave DFT in VASP, with our own extrapolation from an added scattering rate η to none, in three random supercells of about 200 sites, with their atoms at rest after relaxations by a learned potential and then PBEsol. The cells' scatter leaves a value unsure by several per cent or more, in all the methods alike, so close members' order is unsure. We didn't calculate whether a crystal would hold so much disorder. We compared about 680 of our results with about 3 defects for each 100 sites, in PBEsol, with the dilute limit by another method and program, which they needn't match exactly. In hosts with ample carriers, about 530 defects with no spin gave a median of 0.99 times that limit, with four fifths between 0.78 and 1.22 times, and all between 0.3 and 2.5. Another 70 weak scatterers, whose limit is under 5 µΩ·cm, gave 0.8 to 2.3 times, and 34 that were run with spin 0.2 to 1.9. In semimetals and other hosts with few carriers, 46 gave 0.1 to 3.3 times. That leaves out the cases that we call unresolved and ten whose guests lay in another place, and no larger amount was compared. The functionals share these errors, so their spread is no bound on them. This method narrowly passed its lab check on crystals. r²SCAN (or PBEsol, for three with moments) was off by a factor of 1.32 on average, where our limit for passing is 1.35, against the measured residual resistivities of 21 crystals with 2 to 26% of vacancies or solutes. It gave 0.6 to 1.3 times the measured value, but 3.5 times for one nitride whose perfect crystal is unstable. It put in the right order all ten pairs that differ only in amount, and whose measured values differ by over 20%. None had interstitials or exchanged atoms, and none was of NiAl, TiN, Ru, Mo, Rh or Ir."], "members": [{"member": "2.8 for each 100 of all its sites, which is 6% of its Al sites", "r²SCAN": 5.6, "PBEsol": 5.6, "LDA": 5.5}, {"member": "6.1 for each 100 of all its sites, which is 12% of its Al sites", "r²SCAN": 10.5, "PBEsol": 10.2, "LDA": 10.1}, {"member": "11.8 for each 100 of all its sites, which is 24% of its Al sites", "r²SCAN": 16.4, "PBEsol": 16.2, "LDA": 16.1}], "agreement": {"margin": 2.0, "all methods": {"on_each_member's_sign": {"agree": 3, "disagree": 0}, "on_each_pair's_order": {"agree": 3, "disagree": 0}}, "PBEsol against r²SCAN": {"on_each_member's_sign": {"agree": 3, "disagree": 0}, "on_each_pair's_order": {"agree": 3, "disagree": 0}, "mean_difference": -0.167, "mean_absolute_difference_as_percent_of_the_mean_size": 1.5, "mean_absolute_difference_in_changes_between_members_as_percent_of_their_mean_size": 2.8}, "LDA against r²SCAN": {"on_each_member's_sign": {"agree": 3, "disagree": 0}, "on_each_pair's_order": {"agree": 3, "disagree": 0}, "mean_difference": -0.267, "mean_absolute_difference_as_percent_of_the_mean_size": 2.5, "mean_absolute_difference_in_changes_between_members_as_percent_of_their_mean_size": 2.8}}}]}